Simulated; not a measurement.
{"formula": "SrIrAgGe", "space_group": "P4/nmm", "property": "orbital make-up of the electronic states", "method": {"name": "r²SCAN, with Löwdin's projections of the states", "program": "our DFT code", "known_error": "In our tests on 61 crystals, our DFT code and VASP agreed within 0.05 eV on a centre and 1 point on a share nine times in ten, but another choice of orbitals often changes a share by 10 to 60% of itself, and typically moves a centre by 0.1 eV, or by 0.3 for an early metal's d and 0.7 for a metal's p."}, "notes": ["Our DFT code projects the states on free atoms' orbitals, made orthogonal by Löwdin's method, and our own script averages over energy, so counts and shares are approximate.", "A shell's centre is the mean energy of the middle 80% of its filled states, over all its element's atoms, and its marks are the means around their 10% and 90% points. Its count includes its share of the bonds, so a formally empty shell has one too.", "Energies are from the Fermi level, and states are counted down to −12 eV, or −17 for Ge 4s and Ge 4p. A shell may have gaps between its marks, so its centre is a mean and needn't be a level. Weight in a distant band can pull a mark far out, and the centre too.", "Densities of states are of both spins, and are converged to about 5%, except beside narrow peaks and in dips. Those at the Fermi level are averaged over about 0.1 eV, so beside a steep edge they take in its tail.", "The rest of the states lies in shells that aren't named, such as most elements' outer s, or in no orbital, as between the atoms. Most metals' empty p shells aren't projected on, so their neighbours' counts and shares take in part of that weight.", "The empty d shell of Sr is projected on for the shares, and not for the counts.", "The d shell of Sr is wide enough to take in part of the neighbours' states, so its weight at the Fermi level can be too high.", "These states are calculated without spin–orbit coupling, which would split Ir 5d."], "structure": {"origin_choice": 2, "cell": {"a": 4.109, "c": 10.858}, "sites": [["Sr", "2c", 0.25, 0.25, 0.2535], ["Ir", "2a", 0.75, 0.25, 0], ["Ag", "2b", 0.75, 0.25, 0.5], ["Ge", "2c", 0.25, 0.25, 0.8762]], "relaxed_in": "r²SCAN", "starting_structure": "a calculated one from the Alexandria database"}, "values": {"filled_shells": {"Ir 5d": {"electrons_per_atom": 8.2, "centre_eV": -3.18, "lower_mark_eV": -5.7, "upper_mark_eV": -1.3}, "Ag 4d": {"electrons_per_atom": 9.9, "centre_eV": -4.82, "lower_mark_eV": -5.5, "upper_mark_eV": -4.1}, "Ge 4s": {"electrons_per_atom": 1.6, "centre_eV": -9.13, "lower_mark_eV": -10.7, "upper_mark_eV": -2.9}, "Ge 4p": {"electrons_per_atom": 3.2, "centre_eV": -3.58, "lower_mark_eV": -5.8, "upper_mark_eV": -1.1}}, "states_at_the_fermi_level_per_eV_per_atom": 0.43, "mean_states_per_eV_per_atom_in_ranges_from_the_fermi_level": {"−1.5 to 0 eV": 0.42, "−0.3 to 0 eV": 0.32, "0 to 0.3 eV": 0.5, "0 to 1.5 eV": 0.46}, "shares_at_the_fermi_level_percent": {"Sr 4d": 33, "Ir 5d": 19, "Ge 4p": 16, "Ge 4s": 2, "Ag 4d": 2, "the rest": 28}, "states_at_the_fermi_level_per_eV_per_atom_of_its_element": {"Sr 4d": 0.56, "Ir 5d": 0.33, "Ag 4d": 0.031, "Ge 4s": 0.041, "Ge 4p": 0.27}}, "ground_state": {"method": "r²SCAN", "program": "our DFT code", "energy_above_hull_meV_per_atom": 87, "magnetic_order": "none"}, "notes_on_the_results": {"notes": ["Within 1.5 eV of the Fermi level the density of states, per eV and atom and averaged over about 0.1 eV, is highest (1.06) at the lower end of that range. Within 1.5 eV of the Fermi level it is lowest (0.20) at −0.55 eV."]}, "run_times": {"this_property": ["Our DFT code, r²SCAN single point with density of states, 2 runs (8 atoms, 324 k-points, 1,536-point k-mesh for the density of states): 17 to 19 s each on 16 vCPUs (AMD EPYC).", "Of these, the runs added for the analysis of the shells (methods run: r²SCAN) used 4.5 vCPU-minutes.", "Of these, the runs added for the analysis of the Fermi level (methods run: r²SCAN) used 5.1 vCPU-minutes.", "A calculation may also rest on runs that weren't added for it."]}}